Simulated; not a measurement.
{"formula": "Tb2CuGe4O12", "space_group": "P-1", "property": "band gap", "method": {"name": "HSE06, without phonons or spin–orbit coupling", "program": "our DFT code", "known_error": "In our tests on nine magnetic oxides of copper, HSE06's gap was always wider than the measured one, by 1.4 eV on average."}, "notes": ["Whether the gap is direct is judged in the zone of the magnetic cell, which is twice as large as the crystal's primitive cell and folds its bands.", "Real 4f levels can lie within the gap, and absorb light below it.", "Excitations within a partly filled d shell can absorb light far below this gap.", "The remaining notes are on the crystal's structure and ground state.", "Tb is calculated as trivalent, with its 4f electrons held in the core, so their moment and levels are left out. Its PAW file is pslibrary's, regenerated with an added f projector that was set by agreement with VASP.", "r²SCAN can choose the wrong magnetic order, or give one to a crystal that really has none."], "caution": "The crystal's structure or ground state is in some doubt; see the notes after the results.", "values": {"band_gap_eV": 4.43, "gap_type": "indirect", "least_direct_gap_eV": 4.49, "sizes_of_the_largest_moments_within_atomic_spheres_μB": {"Cu": 0.77}}, "structure": {"cell": {"a": 4.919, "b": 7.232, "c": 7.943, "alpha": 66.4, "beta": 87.1, "gamma": 77.28}, "sites": [["Tb", "2i", 0.0481, 0.7685, 0.4533], ["Cu", "1a", 0, 0, 0], ["Ge", "2i", 0.4208, 0.3829, 0.7961], ["Ge", "2i", 0.4608, 0.1677, 0.2218], ["O", "2i", 0.2192, 0.4214, 0.608], ["O", "2i", 0.2293, 0.0653, 0.3875], ["O", "2i", 0.2474, 1.0058, 0.7985], ["O", "2i", 0.2522, 0.7736, 0.1905], ["O", "2i", 0.2659, 0.3053, 0.0103], ["O", "2i", 0.4157, 0.6546, 0.7148]], "relaxed_in": "r²SCAN", "starting_structure": "a measured one from the Crystallography Open Database"}, "ground_state": {"method": "r²SCAN", "program": "our DFT code", "energy_above_hull_meV_per_atom": 21, "band_gap_eV": 2.04, "magnetic_order_without_4f_moments": "antiferromagnetic", "kind_of_order_is_decided_in_this_method": false}, "notes_on_the_results": {"notes": ["The remaining notes are on the crystal's structure and ground state.", "Tb's filled 4f level can really lie above the anions' bands, and narrow the gap greatly. Tb₂O₃'s measured optical gap is 3.8 eV (quoted by Gillen et al., arXiv:1208.0503), while in our test HSE06 gave 5.1 with Tb's 4f shell frozen.", "The magnetic order is undecided, since the lowest states are too close to rank with confidence.", "The gap depends on the order: in r²SCAN and on the same k-points, another state, with a net moment of 1.0 μB per formula unit, has a gap that is 0.10 eV narrower."]}, "run_times": {"this_property": ["Our DFT code, HSE06 single point with band energies (38 atoms, 18 k-points, bands at 6 k-points, spin-polarised): 13 min on 32 vCPUs (AMD EPYC)."]}}